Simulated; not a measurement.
{"formula": "NiTeO4", "space_group": "Imma", "property": "band gap", "method": {"name": "HSE06, without phonons or spin–orbit coupling, but for the values that name the coupling", "program": "dft", "known_error": "In our tests on 44 magnetic insulators of 3d metals, HSE06 missed the measured gap, mostly an edge of absorption, by 0.7 eV on average, and was usually too wide."}, "notes": ["Whether the gap is direct is judged in the zone of the magnetic cell, which is twice as large as the crystal's primitive cell and folds its bands.", "That is with the moments along c, and is only an estimate, since a magnet's band edges may be other states in the two methods.", "The remaining notes are on the crystal's structure and ground state.", "r²SCAN+U+rVV10 can choose the wrong magnetic order, or give one to a crystal that really has none."], "caution": "The crystal's structure or ground state is in some doubt; see the notes after the results.", "values": {"band_gap_eV": 2.44, "gap_type": "indirect", "least_direct_gap_eV": 2.71, "band_gap_with_spin_orbit_eV": 2.44, "sizes_of_the_largest_moments_within_atomic_spheres_μB": {"Ni": 1.7}}, "structure": {"cell": {"a": 3.039, "b": 6.268, "c": 16.761}, "sites": [["Ni", "4e", 0, 0.25, 0.0918], ["Te", "4e", 0, 0.25, 0.6075], ["O", "4e", 0, 0.25, 0.8195], ["O", "4e", 0, 0.25, 0.9713], ["O", "8h", 0, 0.0494, 0.3945]], "relaxed_in": "r²SCAN+U+rVV10 (U = 2.4 eV on Ni)", "starting_structure": "a calculated one from the Open Quantum Materials Database"}, "ground_state": {"method": "r²SCAN+U+rVV10", "program": "dft", "energy_above_hull_meV_per_atom": 119, "band_gap_eV": 1.44, "band_gap_with_spin_orbit_eV": 1.45, "magnetic_order": "antiferromagnetic"}, "notes_on_the_results": {"notes": ["Spin–orbit coupling doesn't change the gap in r²SCAN+U+rVV10 on this structure, and so is taken not to change HSE06's.", "The remaining notes are on the crystal's structure and ground state.", "The crystal lies 119 meV per atom above another structure of this formula, one from the Materials Project in space group P2_1/c."]}, "run_times": {"this_property": ["HSE06 single point with band energies (24 atoms, 30 k-points, bands at 5 k-points, spin-polarised): 44 s on 16 vCPUs (AMD EPYC)."]}}